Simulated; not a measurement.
{"fragment": "CH3", "formula": "CH3", "covered_by": "acac*, 3 in the cell, or 1.6 a nm²", "abbreviations": {"acac": "acetylacetonate, C5H7O2"}, "face": "Ir(211)", "about": "Part of a network of reactions for the thermal atomic layer deposition of Ir on itself. The slab was cut from the crystal at rev-vdW-DF2's lattice (a = 3.859 Å), and is 8.5 Å thick, with its lowest 50% of atoms held. It has (111) terraces three atoms wide, between (100) steps. In rev-vdW-DF2's tests of this slab with Cl, CO and an adatom, a finer k-mesh than the energies' moved an energy of adsorption by up to 0.008 eV (0.4%), a wider cell (where the site was the same) by 0.009 eV (0.5%), and more held layers by 0.02 eV (1.2%), where the percentages are of those energies' mean size.", "method": "Plane-wave PAW DFT in our DFT code. rev-vdW-DF2 made the structures and vibrations, from starts that learned potentials proposed, and r²SCAN+rVV10, optB88-vdW and RPBE are single points on those structures. optB88-vdW is close kin to rev-vdW-DF2, so their agreement shows little. RPBE has no dispersion, so it binds large fragments too weakly, to the slab and to each other. A star marks what is adsorbed. Energies are electronic, with no zero-point energy unless they say so. PET-MAD ran with D3 dispersion. The slab is Ir120, with its lowest 60 atoms held, in a cell of 1.82 nm² by 27.5 Å, with a dipole correction. Its k-mesh is 2×2 shifted for structures and 2×2 shifted for energies, which are extrapolated from a Gaussian smearing of 0.2 eV. Each energy had a search for lower electronic states. rev-vdW-DF2's also tested for a magnet, and the other methods have spin only where it found one. In a bond or a structure the slab's atoms are marked (s) and the layer's (l), and z is from the slab's highest atom under the layer alone. Atoms count as bonded within 1.22 times the sum of their covalent radii plus 0.1 Å, and hollows of different stacking aren't told apart. Wavenumbers are with the slab held still, so by the reduced mass the stretch of a bond to one of its atoms is too low, by up to about half where that atom is much the lighter. The layer is held still too, so the stretch of a heavy atom's bond to one of its light atoms can be several times too low. The layer's copies are spectators, and whatever the equation names is added to them. Every structure has that same count, which stay whole on the slab but are arranged anew, and its energy is taken against the layer alone, as its own search arranged it, which needn't be the lowest way. What is added can squeeze the spectators into the rest of a small cell, which can cost more than on a wide face at this coverage. Only a metal atom that is added, bare or in a complex, may bond to spectators, and not if one of its ligands is their like. Any other bond to one counts as another species, and so as another step. Whether such a layer would form, or last at a process's temperature, isn't tested here.", "the_layer_alone_in_rev-vdW-DF2": {"copies_by_their_bonds": {"C to 1 Ir (×2); O to 1 Ir (×2)": 2, "C to 1 Ir (×3); O to 1 Ir (×2)": 1}}, "known_errors": ["Against 9 binding energies of H, O and small molecules on Ru, Rh and Ir, derived from measurements, the mean absolute error was 0.33 eV (29% of the mean size) in rev-vdW-DF2, 0.49 (43%) in r²SCAN+rVV10, 0.33 (29%) in optB88-vdW and 0.29 (25%) in RPBE. In rev-vdW-DF2, all of them were too strong. RPBE's error is mostly that of NH₃ and two alkanes, which it binds too weakly or not at all. In rev-vdW-DF2, 7 differences between them of over 0.2 eV (0.61 on average) were 25% off, and 100% had the right sign. So rev-vdW-DF2 missed our pass mark (0.2 eV and 25%, with differences under 50% off and 85% right in sign). Trends between faces are barely tested. No measured case had a halogen, a precursor or a large ligand, or was on Mo or a compound.", "That check is of clean faces. Among spectators only two values were checked, water's binding among O on Ru and CO's barrier to burning among O on Rh (with 0.44 of a layer, against the measured 0.5), and the mean absolute error was 0.18 eV (20% of the mean size) in rev-vdW-DF2, 0.33 (37%) in r²SCAN+rVV10, 0.18 (21%) in optB88-vdW and 0.27 (30%) in RPBE. These are too few for a pass.", "A lower arrangement may exist. A fragment that is no step's reactant has seldom had such a start.", "Of 161 random states and tops on covered faces, a search twice as long from another seed found one lower by over 0.1 eV for 29 (18%), by 1.12 eV at most, and only a higher one for 25. It found one for 1 of the 2 that had none.", "In 14 random cases with no spin in the narrower cells, VASP's r²SCAN+rVV10 gave the saddles' heights over their two ends within 0.008 eV of this program's on average (1.0% of their mean size), and 0.04 eV at worst."], "search": "The learned potential PET-MAD relaxed 66 starts, and then 32 changes to the lowest. Some were set aside, as it bonded to a spectator (8 starts); a spectator broke up (7 starts). Another learned potential relaxed the lowest again. DFT relaxed 4 of the proposed structures.", "reaction": "CH3(g) → CH3*", "its_energy_eV": {"covered": {"rev-vdW-DF2": -2.57, "r²SCAN+rVV10": -2.53, "optB88-vdW": -2.53, "RPBE": -2.02, "range": "0.55 eV, 23% of their mean size (0.04 eV without RPBE)", "signs": "agree"}, "clean": {"rev-vdW-DF2": -2.71, "r²SCAN+rVV10": -2.73, "optB88-vdW": -2.6, "RPBE": -2.18}}, "rise_from_the_clean_face_eV": {"rev-vdW-DF2": 0.14, "r²SCAN+rVV10": 0.2, "optB88-vdW": 0.07, "RPBE": 0.16, "range": "0.13 eV, 91% of their mean size (0.13 eV without RPBE)", "signs": "agree"}, "in_rev-vdW-DF2": {"bonded": "C to 1 Ir", "bonded_on_the_clean_face": "C to 2 Ir; H to 1 Ir", "bonds_to_the_slab_Å": {"C1–Ir(s)": [2.08]}, "own_bonds_Å": {"C1–H2": 1.1, "C1–H3": 1.1, "C1–H4": 1.1}, "bader_charge_e": -0.12, "bader_charges_e": {"C1": -0.19, "H2": 0.02, "H3": 0.01, "H4": 0.04}, "work_function_eV": {"the_layer_alone": 4.23, "with_it": 4.18}, "wavenumbers_cm-1": "65 98 116 496 671 711 1151 1355 1377 2907 2989 3024", "to_the_nearest_spectators_Å": ["H4–O(l) 2.50", "C1–O(l) 3.47", "H3–H(l) 4.64"], "structure_Å": "C1 0.00 0.00 1.86; H2 -0.83 0.23 2.55; H3 0.48 -0.95 2.14; H4 0.74 0.81 1.87; Ir(s) -0.85 -0.10 -0.04; O(l) 2.78 2.15 1.33; O(l) -0.87 3.36 1.80; H(l) 4.20 -3.73 2.17"}, "notes": ["Some of the clean face's values are from a cell of another width."], "run_times": ["a search for a fragment's layers with the learned potential PET-MAD (260 atoms): 10,130 s on 16 vCPUs (AMD EPYC).", "anneals by molecular dynamics, and relaxations with a learned potential, and not DFT (162 atoms): 131 s on one shared H100.", "relaxations with a learned potential, and not DFT, 2 runs (162 to 166 atoms): 1 to 2 s each on one shared H100.", "rev-vdW-DF2 relaxation of a slab in our DFT code, 8 runs (162 to 166 atoms): 840 to 1,694 s each on 16 vCPUs (AMD EPYC, Intel Xeon).", "rev-vdW-DF2 single point on a slab in our DFT code, with a search for lower electronic states, 4 runs (162 to 166 atoms): 196 to 1,807 s each on 16 vCPUs (AMD EPYC, Intel Xeon).", "a search for a fragment's poses with the learned potential PET-MAD (124 atoms): 151 s on 16 vCPUs (AMD EPYC).", "a search for a fragment's poses among spectators with the learned potential PET-MAD (166 atoms): 914 s on 16 vCPUs (AMD EPYC).", "r²SCAN+rVV10 single point on a slab in our DFT code, with a search for lower electronic states, 2 runs (162 to 166 atoms): 373 to 397 s each on 16 vCPUs (AMD EPYC).", "optB88-vdW single point on a slab in our DFT code, with a search for lower electronic states, 2 runs (162 to 166 atoms): 143 to 160 s each on 16 vCPUs (AMD EPYC).", "RPBE single point on a slab in our DFT code, with a search for lower electronic states, 2 runs (162 to 166 atoms): 87 to 88 s each on 16 vCPUs (AMD EPYC).", "rev-vdW-DF2 force constants of an adsorbate by finite differences in our DFT code (166 atoms): 1,380 s on 16 vCPUs (AMD EPYC)."]}